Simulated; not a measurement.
{"formula": "EuIn2", "space_group": "P6_3/mmc", "property": "magnetic moments under pressure", "method": {"name": "r²SCAN, from cells of slightly less and more volume with the shape and atoms relaxed, at 0 K", "program": "dft", "known_error": "In our tests of r²SCAN on three strongly magnetic metals, the net moment's fall with pressure was within 12% of the measured one in two of them, but three times too small in YFe₂, and in 29 crystals whose d ln m/d ln V was 1 or more, another meta-GGA found no magnetic order in half, and typically differed by a factor of two in the rest."}, "notes": ["The remaining notes are on the crystal's structure and ground state.", "r²SCAN puts Eu's filled 4f levels too high, which narrows the gap of a compound of divalent Eu or closes it, and its volume can be 5% too small.", "r²SCAN can choose the wrong magnetic order in a metal."], "caution": "The crystal's structure or ground state is in some doubt; see the notes after the results.", "structure": {"cell": {"a": 4.989, "c": 7.838}, "sites": [["Eu", "2b", 0, 0, 0.25], ["In", "4f", "1/3", "2/3", 0.0453]], "relaxed_in": "r²SCAN", "starting_structure": "a measured one from the Crystallography Open Database"}, "values": {"log_moment_slope_with_log_volume": -0.02, "hydrostatic_bulk_modulus_GPa": 42.8}, "ground_state": {"method": "r²SCAN", "program": "dft", "energy_above_hull_meV_per_atom": 0, "magnetic_order": "ferromagnetic"}, "notes_on_the_results": {"notes": ["With 2% less and more volume (steps of 0.02 in ln V), and the shape and atoms relaxed, in the same magnetic order, the pressure changes by +0.89 and −0.82 GPa, which is a bulk modulus of 42.8 GPa. Each 1% of volume changes a by 0.25% and c by 0.50%.", "The integral of the spin density's size, which is 2.41 μB per atom, changes by +0.04% when squeezed and by −0.04% when stretched, so d ln m/d ln V is −0.02. The net moment changes by +0.001 and 0.000 μB per formula unit.", "The remaining notes are on the crystal's structure and ground state.", "Learned potentials relaxed some other structures of this formula and put them higher, and DFT didn't calculate them, so one may still be lower."]}, "run_times": {"this_property": ["r²SCAN relaxation in a fixed cell, 5 runs (6 atoms, 700 k-points, spin-polarised): from 11 s (2 steps) to 26 s (3 steps) on 16 vCPUs (AMD EPYC), summing to 86 s."]}}